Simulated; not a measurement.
{"formula": "NiMnIn2O6", "space_group": "P2_1/c", "property": "electric field gradients and quadrupole couplings", "method": {"name": "r²SCAN+U (U = 2.4 eV on Ni and 1.7 eV on Mn)", "program": "our DFT code", "known_error": "In our tests on 74 crystals, none a known magnet or with a U, 83 quadrupole couplings lay typically 10% from the measured ones, but small ones can be far off, and in four salts with nearly degenerate d orbitals Fe's Mössbauer splittings were mostly 1.6 to 3 times too large."}, "notes": ["The gradients are for atoms at rest. Vzz is the tensor's principal value of largest size. A coupling is the size of eQVzz/h, for the isotope's tabulated quadrupole moment Q (Stone, IAEA, INDC(NDS)-0833, 2021). A site's number counts its element's sites in the structure's order.", "Spin–orbit coupling is left out, which can move the gradients at and beside In. In our tests it moved some heavy elements' by next to nothing, and Bi's in Bi₂Se₃ by over half.", "The gradient at Ni is less sure than the known error says. In our repeats of gradients over 0.3 × 10²¹ V/m² that passed our other checks, our DFT code's and VASP's sizes differed by over a quarter at 17 of 48 sites of Ni and 12 of 44 of Ir, against 4% of all others.", "The gradients are those of the magnetic state, whose order, uneven filling of the orbitals or slight distortion can give a site a gradient or an asymmetry that the structure's symmetry forbids. Where it makes a site's atoms differ, the largest is given. An NQR line leaves out the hyperfine field of that order, which would split it.", "The remaining notes are on the crystal's structure and ground state.", "In our tests on oxides, the gap in r²SCAN with a U missed measured ones by 0.5 eV on average, and was about as often too wide as too narrow.", "r²SCAN+U can choose the wrong magnetic order, or give one to a crystal that really has none."], "caution": "Some of these results are doubtful; see the notes after them.", "values": {"sites": {"Ni": {"Vzz_1e21_V_per_m2": 3.23, "asymmetry": 0.22, "isotope": "61Ni", "quadrupole_coupling_size_MHz": 12.7, "highest_NQR_line_MHz": 6.39}, "Mn": {"Vzz_1e21_V_per_m2": -1.78, "asymmetry": 0.96, "isotope": "55Mn", "quadrupole_coupling_size_MHz": 14.2, "highest_NQR_line_MHz": 3.78}, "In": {"Vzz_1e21_V_per_m2": -9.1, "asymmetry": 0.72, "Vzz_axis": "towards a neighbouring O", "isotope": "115In", "quadrupole_coupling_size_MHz": 170, "highest_NQR_line_MHz": 27.1}, "O1": {"Vzz_1e21_V_per_m2": 5.08, "asymmetry": 0.69, "isotope": "17O", "quadrupole_coupling_size_MHz": 3.15, "highest_NQR_line_MHz": 0.876}, "O2": {"Vzz_1e21_V_per_m2": 5.95, "asymmetry": 0.6, "isotope": "17O", "quadrupole_coupling_size_MHz": 3.68, "highest_NQR_line_MHz": 1.04}, "O3": {"Vzz_1e21_V_per_m2": -5.64, "asymmetry": 0.68, "isotope": "17O", "quadrupole_coupling_size_MHz": 3.49, "highest_NQR_line_MHz": 0.973}}}, "structure": {"cell": {"a": 5.14, "b": 5.351, "c": 9.138, "beta": 124.03}, "sites": [["Ni", "2a", 0, 0, 0], ["Mn", "2d", 0.5, 0, 0.5], ["In", "4e", 0.2247, 0.0631, 0.7473], ["O", "4e", 0.1406, 0.1895, 0.4376], ["O", "4e", 0.245, 0.7062, 0.4281], ["O", "4e", 0.3882, 0.0577, 0.2621]], "relaxed_in": "r²SCAN+U (U = 2.4 eV on Ni and 1.7 eV on Mn)", "starting_structure": "a calculated one from the Materials Project"}, "ground_state": {"method": "r²SCAN+U", "program": "our DFT code", "energy_above_hull_meV_per_atom": 43, "magnetic_order": "ferromagnetic"}, "notes_on_the_results": {"notes": ["By Löwdin's projections, In's p orbital along the axis of Vzz holds 0.42 electrons, and the two across it 0.40 each on average. These counts move charge from anions to cations, so they compare only between sites with like neighbours, and to about 0.03 electron. So small an imbalance says little about the gradient.", "Where the asymmetry is near 1, Vzz's sign and axis say little."]}, "run_times": {"this_property": ["Our DFT code, r²SCAN+U single point with electric field gradients (20 atoms, 200 k-points, spin-polarised): 46 s on 16 vCPUs (Intel Xeon).", "Our DFT code, r²SCAN+U single point (20 atoms, 200 k-points, spin-polarised): 69 s on 16 vCPUs (Intel Xeon).", "Together these used 31 vCPU-minutes."]}}